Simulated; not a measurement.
{"formula": "Tl3VS4", "space_group": "I-43m", "property": "relaxed structure and ground state", "method": {"name": "MS2", "program": "VASP 6.6.1", "in_general": "The crystal is relaxed with density functional theory in VASP, a plane-wave PAW code, using MS2, a meta-GGA functional, with spin. DFT starts from a learned potential's guess (PET-MAD or PET-OMat) where that lies near the starting structure, and from the starting structure too where the guess goes far. A few collinear magnetic orders are tried wherever a moment survives, and the relaxation keeps the starting symmetry unless such an order lowers it. All this is at 0 K, for perfectly ordered crystals, without zero-point energy, spin–orbit coupling, a Hubbard U or long-range dispersion forces. VASP gives the energies, forces and stresses, and our own optimiser moves the atoms and the cell, with the stress corrected for the finite cutoff. In our tests, runs on one structure settled in states up to 0.17 eV per atom apart, and volumes were up to 8% too small.", "caveats": ["Spin–orbit coupling, which is left out, may narrow this gap. In our tests on 202 insulators with thallium, pooled over methods from PBE and r²SCAN to hybrids and G₀W₀, it took 0.15 eV off the gap in the median, and up to 1.0."]}, "structure": {"cell": {"a": 7.539}, "sites": [["Tl", "6b", 0, 0.5, 0.5], ["V", "2a", 0, 0, 0], ["S", "8c", 0.1652, 0.1652, 0.1652]], "relaxed_in": "MS2", "starting_structure": "a measured one from the Crystallography Open Database", "before_relaxation": {"space_group": "I-43m", "cell": {"a": 7.504}, "sites": [["Tl", "6b", 0, 0.5, 0.5], ["V", "2a", 0, 0, 0], ["S", "8c", 0.167, 0.167, 0.167]]}}, "values": {"volume_Å3_per_atom": 26.78, "density_g_per_cm3": 6.14, "formation_energy_eV_per_atom": -0.6, "band_gap_eV": 2.14, "least_direct_gap_eV": 2.14, "magnetic_order": "none"}, "measured": ["Measured at an unlisted temperature: a = 7.504 Å (Comptes Rendus Hebdomadaires des Seances de l'Academie des Sciences, Serie C, Sciences Chimiques 287, 47, 1978; COD 1530958). The relaxed volume is 1.4% larger. In the measured cell, the relaxed fractional coordinates put every atom within 0.03 Å of its measured place."], "notes_on_the_results": {"notes": ["Relaxed Tl₃VS₄: space group I-43m, 8 atoms in the primitive cell, 26.78 Å³ per atom, 6.14 g/cm³", "Neighbours: Tl has 4 S at 3.08 Å, 4 Tl at 3.77 Å and 2 V at 3.77 Å. V has 4 S at 2.16 Å [VS₄ tetrahedron]. S has 1 V at 2.16 Å and 3 Tl at 3.08 Å.", "Formation energy: −0.600 eV per atom, from hcp Tl (space group P6_3/mmc), bcc V (space group Im-3m) and orthorhombic S₈ (space group Fddd).", "Magnetism: no moments survive from a start with parallel spins.", "Band gap (MS2): 2.14 eV, direct, at N. Spin–orbit coupling, which is left out, may narrow this gap. In our tests on 202 insulators with thallium, pooled over methods from PBE and r²SCAN to hybrids and G₀W₀, it took 0.15 eV off the gap in the median, and up to 1.0."]}, "run_times": {"this_calculation": ["VASP, MS2 single point (8 atoms, 3×3×3 k-mesh, spin-polarised, light settings): 3.1 min on 4 vCPUs (AMD EPYC).", "The learned potential PET-OMat, finite-difference Hessian to precondition DFT's relaxation, 2 runs (8 atoms): 7 to 13 s each on 4 vCPUs.", "VASP, MS2 relaxation, 2 runs (8 atoms, 3 steps): 3.9 min (3×3×3 k-mesh) and 4.7 min (5×5×5 k-mesh) on 16 vCPUs (AMD EPYC).", "VASP, MS2 single point with band energies (8 atoms, 4×4×4 k-mesh, bands at 50 k-points): 3.9 min on 16 vCPUs (AMD EPYC).", "Together these used 3.6 vCPU-hours."]}}